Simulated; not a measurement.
{"material": "A monolayer of SnGeSeTe (Ge and Se above, Sn and Te below), of SnS's type", "series": ["Monolayers of SnS's type, with X and Se above, Sn and Te below: the element X changes", "Monolayers of SnS's type, with Ge and Se above, X and Te below: the element X changes", "Monolayers of SnS's type, with Ge and X above, Sn and Te below: the element X changes", "Monolayers of SnS's type, with Ge and Se above, Sn and X below: the element X changes"], "method": "Plane-wave PAW DFT in VASP, with static nuclei and a dipole correction, for a free-standing layer. It's relaxed in r²SCAN+rVV10 at 600 eV and 10×10 k-points, and everything is relaxed again in each of r²SCAN, PBEsol and LDA. The polar form's lattice is relaxed. HSE06 gives single points on the r²SCAN+rVV10 structures, at 350 eV and 8×8 k-points. Levels are generalised Kohn–Sham ones, on the mesh and the lines of symmetry, or for HSE06 on its mesh and at the main method's edges and valleys. Spin–orbit coupling is left out unless it's named, and starts with spin were tried in r²SCAN+rVV10. The layer's type of structure is assumed, and it may never have been made in that form. The polar form is tested by shaking it and relaxing it again without symmetry, in one cell. A reversal is the same in every cell, on the polar form's lattice. Its path is a climbing-image elastic band without symmetry, by way of the lowest of several forms that lie midway between the polarities. Any other of those that lies under that band's top gets a band too, and the lowest top, to within 1%, is the barrier. It's tested for a lower way beside it, by its curvatures or, if it's a midway form, by a shake. HSE06's barrier is only the highest of its energies at the summits and wells of r²SCAN+rVV10's path, and not its own saddle's. Real layers switch by nuclei and moving walls, so the barrier gives no coercive field or Curie temperature. The FFT grids are set by hand, so that compared runs share them, and VASP warns wherever one is under its accurate size.", "definitions": "The layer has two puckered planes, in a rectangular cell of 4 atoms. Its polar shift is the metals' along x (armchair), against the chalcogens that they face across the layer. The polarisation is the dipole per area, from Berry phases on the straight way from no shift, and the effective charge is a metal's share of that dipole over the shift. The potential's step is the electrostatic potential in the vacuum above less that below, and so is positive where the dipole points up. An electron's vacuum level is that much higher below than above. The barrier is the top of the path over the polar form, with that form's lattice held. A free lattice could instead turn its polar axis by way of the form with the shift along the diagonal, which lies far lower.", "known_errors": ["Against measurements, r²SCAN+rVV10's mean absolute error, as a share of their mean, is 0.4% for lattice constants (16 values; 8% in changes between like cases, with 15 of 16 the right way; mark met); 21% for polar displacements in the types of NbOI₂ and CuInP₂S₆ (8 values, mostly too low; 33% in changes between like cases, with 5 of 5 the right way; mark missed); 5% for the metals' pairing in NbOI₂'s type (3 values, mostly too high; 16% in changes between like cases, with 3 of 3 the right way; mark met); and it's right on whether one cell is polar, antipolar or centred for 17 of 17 compounds (mark met). The marks are our own, and were set beforehand. Nearly all those measurements are of bulk crystals, and some at room temperature. They don't include the lattices of SnS, SnSe, GeS or GeSe, on which the methods differ far more.", "Polarisations and barriers weren't checked against measurements. In an early sample of these monolayers, r²SCAN+rVV10's barriers differ from the RPA's by 4.6% (4 cases, mostly above, and 8% at worst). A barrier depends steeply on the lattice. Repeats with other shakes and four times the search found no lower form, and moved the relaxed barriers by up to 0.2 meV a cell in SnS, GeSe and In₂Se₃, and 2.5 meV (0.9%) in CuInP₂S₆.", "In an early sample, Quantum ESPRESSO differs from VASP by 0.1% (2 cases, mostly below, and 0.8% at worst) in the polarisation, and 3.0% (2 cases, and 47% at worst) in the barrier. Each such percentage is the sum of the differences' sizes over the sum of the values'. A later case can differ by more than the sample's worst.", "Band edges and gaps weren't checked against measurements. These methods' gaps, HSE06's included, are usually under a free layer's quasiparticle gap."], "doubts": ["Some of these results are doubtful; see the notes after them."], "verdict": {"r²SCAN+rVV10": "The polar form is a local minimum.", "r²SCAN": "The polar form is a local minimum.", "PBEsol": "The polar form is a local minimum.", "LDA": "The polar form is a local minimum.", "methods_agree_on_whether_it_has_a_stable_polar_form": "yes", "lower_forms": "Another form, listed below or met on the path of reversal, lies under it by at least 127 meV a cell in r²SCAN+rVV10, 116 meV a cell in r²SCAN, 66 meV a cell in PBEsol and 55 meV a cell in LDA."}, "form_relaxed_from_a_polar_start": {"r²SCAN+rVV10": {"lattice_A": [4.794, 4.116], "thickness_A": 2.71, "polar_shift_A": 0.508}, "r²SCAN": {"lattice_A": [4.947, 4.091], "thickness_A": 2.75, "polar_shift_A": 0.59}, "PBEsol": {"lattice_A": [4.526, 4.176], "thickness_A": 2.82, "polar_shift_A": 0.358}, "LDA": {"lattice_A": [4.467, 4.147], "thickness_A": 2.8, "polar_shift_A": 0.344}, "r²SCAN+rVV10_bonds_A": ["Sn: 1 Se at 2.69, 2 Te at 2.95, 2 Te at 3.38", "Ge: 2 Se at 2.65, 1 Te at 2.73, 2 Se at 3.74"], "polarisation_pC_per_m": {"r²SCAN+rVV10": 394.0, "r²SCAN": 424.0, "PBEsol": 304.0, "LDA": 309.0, "HSE06": 389.0}, "effective_charge_e": {"r²SCAN+rVV10": 4.8, "r²SCAN": 4.5, "PBEsol": 5.0, "LDA": 5.2, "HSE06": 4.7}, "potential's_step_V": {"r²SCAN+rVV10": -0.367, "r²SCAN": -0.359, "PBEsol": -0.345, "LDA": -0.353, "HSE06": -0.343}, "gap_eV": {"r²SCAN+rVV10": 0.99, "r²SCAN": 1.118, "PBEsol": 0.701, "PBEsol with spin–orbit coupling": 0.62, "LDA": 0.666, "HSE06": 1.158}, "valence_and_conduction_edges_against_the_vacuum_above_eV": {"r²SCAN+rVV10": [-4.756, -3.766], "r²SCAN": [-4.905, -3.787], "PBEsol": [-4.416, -3.715], "PBEsol with spin–orbit coupling": [-4.391, -3.771], "LDA": [-4.536, -3.87], "HSE06": [-4.811, -3.653]}, "their_places": {"r²SCAN+rVV10": ["0.80 of the way from Γ to X", "Y"], "PBEsol with spin–orbit coupling": ["0.78 of the way from Γ to X", "0.89 of the way from Γ to Y"], "HSE06": ["0.80 of the way from Γ to X", "Y"]}}, "other_forms'_energies_on_that_lattice_meV_per_cell": {"with no polar shift": {"r²SCAN+rVV10": 441.7, "r²SCAN": 591.86, "PBEsol": 183.54, "LDA": 166.05, "HSE06": 437.54}, "with the shift turned along y": {"r²SCAN+rVV10": 340.57, "r²SCAN": 479.22, "PBEsol": 120.07, "LDA": 106.61}, "with the cell's two metals shifted opposite ways": {"r²SCAN+rVV10": "relaxes to the polar form", "r²SCAN": "relaxes to the polar form", "PBEsol": "relaxes to the polar form", "LDA": "relaxes to the polar form"}, "relaxed from a start with the two planes slid opposite ways, and the metals close together between the chalcogens": {"r²SCAN+rVV10": -126.78, "r²SCAN": -116.45, "PBEsol": -66.27, "LDA": -54.69}}, "other_forms'_energies_on_their_own_lattices_meV_per_cell": {"with no polar shift": {"r²SCAN+rVV10": 224.3, "r²SCAN": 258.16, "PBEsol": 114.29, "LDA": 105.14}, "with the shift along the diagonal": {"r²SCAN+rVV10": 68.53, "r²SCAN": 83.28, "PBEsol": 30.06, "LDA": 27.68}}, "reversal_with_the_lattice_held": {"barrier_meV_per_cell": {"r²SCAN+rVV10": 340.57, "r²SCAN": 477.91, "PBEsol": 120.11, "LDA": 106.64, "HSE06": 345.97}, "methods_agree_that_the_top_is_above_the_polar_form": "yes", "route": {"r²SCAN+rVV10": "By the form with the shift turned along y, which is its top to within 0.5 meV.", "r²SCAN": "Relaxed along its whole length. At its top the upper and lower metals' shifts are 0.01 and −0.15 Å along x, and their mean is 0.36 Å along y.", "PBEsol": "Relaxed along its whole length. At its top the shift is turned along y.", "LDA": "Relaxed along its whole length. At its top the shift is turned along y."}, "r²SCAN+rVV10_path": {"note": "The second half is the first one's image.", "distance_over_all_atoms_A": [0.0, 0.17, 0.31, 0.47, 0.63, 0.79], "energy_meV_per_cell": [0.0, 31.5, 110.5, 212.4, 302.2, 340.6], "polar_shift_A": [0.51, 0.45, 0.38, 0.26, 0.14, 0.0], "bonds_at_the_top_A": ["Sn: 1 Se at 2.64, 2 Te at 3.12, 2 Te at 3.21", "Ge: 1 Te at 2.70, 2 Se at 2.81, 2 Se at 3.57"], "largest_force_left_at_the_top_eV_per_A": 0.002}}, "other_forms_in_larger_cells": {"search": "The learned potential PET-MAD relaxed 96 shaken starts in cells of 1×1, 2×1, 1×2, 3×1 and 2×2, on the polar form's lattice. r²SCAN+rVV10 then roughly relaxed its lowest other forms, which can lead back to one that is listed above.", "r²SCAN+rVV10": [{"cell": "2×2", "energy_over_the_polar_form_meV_per_cell": 48.0, "space_group_within_0.1_A": "Cmm2", "size_of_its_step_V": 0.31, "thickness_A": 2.73}, {"cell": "2×2", "energy_over_the_polar_form_meV_per_cell": 50.0, "space_group_within_0.1_A": "Cm", "size_of_its_step_V": 0.39, "thickness_A": 2.91}]}, "r²SCAN+rVV10_structure_relaxed_from_a_polar_start": {"cell_A": [[4.7942, 0.0, 0.0], [0.0, 4.1156, 0.0], [0.0, 0.0, 17.0]], "fractional_positions": {"Ge": "0.1294 0.0000 0.5796", "Sn": "0.5675 0.5000 0.4203", "Se": "0.4770 0.5000 0.5763", "Te": "0.0079 0.0000 0.4225"}}, "notes_on_the_results": {"doubts": ["In LDA the Berry phase can't be followed from no shift, as when the gap closes on the way. A polarisation is then given only if its last points are smooth, on the smallest branch that points the way in which it grows.", "In r²SCAN+rVV10, r²SCAN, PBEsol and LDA the gap closes with no polar shift or at the top, so those energies depend more on the k-mesh."]}, "run_times": ["r²SCAN+rVV10 relaxation in VASP, 10 runs (4 atoms): 519 to 929 s each on 16 vCPUs (AMD EPYC, Intel Xeon).", "r²SCAN+rVV10 single point and bands in VASP (4 atoms): 158 s on 32 vCPUs (AMD EPYC).", "r²SCAN+rVV10 relaxation in VASP (4 atoms): 731 s on 8 vCPUs (AMD EPYC).", "r²SCAN+rVV10 elastic band in VASP (4 atoms): 1,499 s on 32 vCPUs (AMD EPYC).", "r²SCAN+rVV10 Berry phases in VASP (4 atoms): 556 s on 32 vCPUs (AMD EPYC).", "r²SCAN relaxation in VASP, 11 runs (4 atoms): 205 to 1,899 s each on 16 vCPUs (AMD EPYC, Intel Xeon).", "r²SCAN single point and bands in VASP (4 atoms): 155 s on 32 vCPUs (Intel Xeon).", "r²SCAN relaxation in VASP (4 atoms): 547 s on 8 vCPUs (AMD EPYC).", "r²SCAN elastic band in VASP (4 atoms): 1,508 s on 32 vCPUs (AMD EPYC).", "r²SCAN Berry phases in VASP (4 atoms): 387 s on 32 vCPUs (AMD EPYC).", "PBEsol relaxation in VASP, 9 runs (4 atoms): 92 to 750 s each on 8 vCPUs (AMD EPYC, Intel Xeon).", "PBEsol single point and bands in VASP (4 atoms): 124 s on 16 vCPUs (AMD EPYC).", "PBEsol single point and bands with spin–orbit coupling in VASP (4 atoms): 454 s on 32 vCPUs (AMD EPYC).", "PBEsol relaxation in VASP, 2 runs (4 atoms): 453 to 459 s each on 16 vCPUs (AMD EPYC).", "PBEsol elastic band in VASP (4 atoms): 1,150 s on 32 vCPUs (AMD EPYC).", "PBEsol Berry phases in VASP (4 atoms): 364 s on 16 vCPUs (AMD EPYC).", "LDA relaxation in VASP, 9 runs (4 atoms): 72 to 451 s each on 8 vCPUs (AMD EPYC, Intel Xeon).", "LDA single point and bands in VASP (4 atoms): 120 s on 16 vCPUs (AMD EPYC).", "LDA relaxation in VASP, 2 runs (4 atoms): 505 to 542 s each on 16 vCPUs (AMD EPYC).", "LDA elastic band in VASP (4 atoms): 1,385 s on 32 vCPUs (AMD EPYC).", "LDA Berry phases in VASP (4 atoms): 425 s on 16 vCPUs (AMD EPYC).", "HSE06 single point in VASP, 3 runs (4 atoms): 621 to 2,096 s each on 32 vCPUs (AMD EPYC).", "r²SCAN+rVV10 single points with spin in VASP, 2 runs (4 atoms): 499 to 741 s each on 16 vCPUs (AMD EPYC).", "HSE06 Berry phases in VASP (4 atoms): 1,244 s on 16 vCPUs (Intel Xeon).", "a search for other forms with the learned potential PET-MAD (16 atoms): 79 s on 16 vCPUs (AMD EPYC).", "r²SCAN+rVV10 relaxation in VASP, 4 runs (16 atoms): 919 to 1,963 s each on 32 vCPUs (AMD EPYC).", "r²SCAN+rVV10 single points in VASP (16 atoms): 316 s on 32 vCPUs (AMD EPYC)."]}